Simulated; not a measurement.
{"formula": "CaMnP4O12", "space_group": "C2/c", "property": "altermagnetism and spin splitting", "method": {"name": "r²SCAN+U (U = 1.7 eV on Mn)", "program": "dft", "known_error": "Its classing of a given order agreed with a second analysis for all 137 antiferromagnets in our tests, and r²SCAN overstated the largest splitting by 40% in the one metal that we set against photoemission (Yang et al., arXiv:2405.12575)."}, "notes": ["These values belong to the calculated collinear order, which may well not be the real one, and another order would have others.", "A mean splitting is over a k-mesh with points where symmetry allows no splitting, which in our tests made it typically 5% too low, and can hide most of a small one.", "The remaining notes are on the crystal's structure and ground state.", "In our tests on oxides of divalent Mn or Ni, the gap in r²SCAN with a U was mostly too narrow, by up to 1.8 eV.", "r²SCAN+U can choose the wrong magnetic order, or give one to a crystal that really has none."], "values": {"is_altermagnet": true, "largest_spin_moment_within_a_sphere_μB": 4.25, "wave_type": "d", "mean_splitting_in_the_top_1_eV_of_filled_states_eV": 0.003, "mean_splitting_in_the_bottom_1_eV_of_empty_states_eV": 0.013, "largest_splitting_in_those_filled_states_eV": 0.016, "is_clearly_below_other_sorts_of_order": false, "best_other_order_less_best_altermagnet_meV_per_magnetic_atom": null}, "structure": {"cell": {"a": 12.406, "b": 8.751, "c": 10.178, "beta": 119.22}, "sites": [["Ca", "4e", 0, 0.5453, 0.25], ["Mn", "4c", 0.25, 0.25, 0], ["P", "8f", 0.0041, 0.2224, 0.4726], ["P", "8f", 0.1902, 0.0034, 0.6933], ["O", "8f", 0.0393, 0.3596, 0.4189], ["O", "8f", 0.051, 0.2436, 0.9253], ["O", "8f", 0.0878, 0.1211, 0.1702], ["O", "8f", 0.1217, 0.1129, 0.5504], ["O", "8f", 0.2109, 0.4248, 0.8269], ["O", "8f", 0.2271, 0.0851, 0.8355]], "relaxed_in": "r²SCAN+U (U = 1.7 eV on Mn)", "starting_structure": "a calculated one from the Materials Project"}, "ground_state": {"method": "r²SCAN+U", "program": "dft", "energy_above_hull_meV_per_atom": 1, "magnetic_order": "antiferromagnetic"}, "notes_on_the_results": {"notes": ["In the calculated order, spins are opposed in all of the Mn–Mn pairs at 5.79 Å and in all at 6.71 Å. The real crystal's pattern can be another.", "It is an altermagnet, of d-wave type. No translation or inversion takes one spin's atoms to the other's, but a twofold rotation does. So the two spins' bands are split, with a sign that changes across two surfaces through Γ. Of the orders that were searched, the best that isn't an altermagnet came out no higher than it. That compares the best order of each sort on the structure and k-points of the search's rougher runs, and so leaves out what each gains by relaxing. An order that alternates from cell to cell is no altermagnet. For each of the 5 distinct ways to double the cell, the one that is most like this order was also run, with no atom moved from this order's own relaxed structure. The lowest of those, which alternates across the (001) planes, lies 0.8 meV per Mn higher.", "The splittings leave out spin–orbit coupling, and are between each band and the same band of the other spin at its k-point. The largest splitting found in the top 1 eV of the filled states is 0.016 eV, between −0.03 and −0.02 eV from the valence top, at the zone-boundary point k = (0.5, 0.5, −0.5). Bands are paired in order of energy, which understates a splitting where they cross. Here k is in the reciprocal axes of the conventional cell."]}, "run_times": {"this_property": ["r²SCAN+U single point, 6 runs (spin-polarised): from 36 s (36 atoms, 4×4×4 k-mesh) to 93 s (72 atoms, 32 k-points) on 16 vCPUs (AMD EPYC), summing to 5.8 min."]}}